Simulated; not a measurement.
{"reaction": "VCl3(NiPr2) → VCl3 + NiPr2", "what": "Loss of NiPr2 from trichloro(diisopropylamido)vanadium as a radical, in the gas", "ligands": {"NiPr2": "diisopropylamido"}, "about": "Each species is calculated as one uncharged molecule in vacuum, in its lowest form found, whatever its form in a real solid, liquid or vapour. Molecules are chosen to fill series, and some have never been made.", "series": ["Loss of NiPr2 from MCl3(NiPr2) as a radical, in the gas", "Loss of X from VCl3X as a radical, in the gas"], "method": {"program": "The DFT code, in Gaussian basis sets, with all electrons and scalar relativity (X2C).", "structures": "Shapes, conformers and spins were searched with the learned potential OrbMol-v2. The lowest few of each spin were then relaxed in PBE0-D3(BJ), which also gave the harmonic vibrations. That used x2c-TZVPPall on C and H, and the energies' basis on other atoms.", "energies": "Single points on those structures, each with a search for lower electronic states, in x2c-TZVPPall (quadruple zeta from K on) with added diffuse functions, and with no counterpoise correction. Open shells are unrestricted, and so is a singlet where that lowers it. Each species has the spin that is lowest in ωB97M-V, which is the main method. ωB97M(2) is a double hybrid. Its second-order term can fail badly for a partly filled d shell, above all in the first row.", "CCSD(T)": "On restricted Hartree–Fock orbitals, in x2c-TZVPPall, plus MP2's change on going to x2c-QZVPPall with added diffuse functions. Hf to Hg instead have cc-pwCVTZ-PP and cc-pwCVQZ-PP, with core potentials. The valence is correlated, with any shells just under it, and the rest is frozen. It isn't extrapolated to a complete basis. Where CCSD(T)'s reference wasn't Hartree–Fock's lowest determinant, both runs of MP2 kept that reference, by maximum overlap. ", "thermal_terms": "An ideal gas at 1 bar, of rigid rotors with PBE0-D3(BJ)'s unscaled harmonic vibrations. The entropy of modes under about 100 cm⁻¹ is damped by Grimme's formula. Only one conformer counts, so entropies and free energies of floppy molecules are rough. All the methods share these terms, and the spin–orbit shift.", "charges_and_bond_orders": "Intrinsic charges and spin populations come from the DFT code's own form of intrinsic atomic orbitals, and bond orders are Wiberg–Mayer indices in similar orbitals.", "spin_orbit_coupling": "Only degenerate radicals' first-order lowering is counted, from their PBE0 orbitals, or for a free atom from the DFT code's built-in PBE atom."}, "check_against_measurements": "This reaction counts as unchecked, as the check had too few cases like it. On 30 measured transition metals' bond enthalpies (nearly all to F, Cl or methyl, and none of them to Zr or Hf), ωB97M-V is off by a mean of 18 kJ/mol (4.8%), and passes the marks that were set beforehand.", "check_of_the_search": "Of 139 random reactions that were searched again, with 2.5 times the effort and other random starts, 0 of 263 species and 2 of 32 saddles came out over 4 kJ/mol lower. The largest fall in a barrier was 41 kJ/mol (13%). The reaction enthalpies moved by a mean of 0.1 kJ/mol (0.04%). That leaves out 1 whose repeat hadn't ended.", "doubts": ["Some of these results are doubtful; see the notes after them."], "products_less_reactants": {"enthalpy_at_298_K_kJ_per_mol": {"ωB97M-V": 252.7, "PBE0-D3(BJ)": 262.8, "r²SCAN-D4": 286.3, "ωB97M(2)": 306.7, "CCSD(T)": 303.3}, "agreement": "The 5 values agree on its sign. They span 54 kJ/mol, or 21% of ωB97M-V's.", "its_parts_kJ_per_mol": {"ωB97M-V electronic energy": 263.9, "spin–orbit shift": -1.0, "PBE0-D3(BJ) zero-point energy": -12.0, "heating to 298 K": 1.7}, "PBE0-D3(BJ)_entropy_at_298_K_J_per_mol_K": 204, "ωB97M-V_Gibbs_energy_at_1_bar_kJ_per_mol": {"298 K": 192, "500 K": 150, "700 K": 109}, "D3(BJ)_dispersion's_part_of_PBE0's_value_kJ_per_mol": 32.6}, "the_broken_bond_in_PBE0-D3(BJ)": {"ligand": "NiPr2", "distances_Å": {"V–N": 1.781}, "bond_order": 1.26, "relaxed_force_constant_N_per_m": 377, "ligand's_intrinsic_charge_e": 0.02, "ligand's_Bader_charge_e": -0.17, "electronic_energy_to_part_the_unrelaxed_fragments_kJ_per_mol": 320, "their_relaxation_afterwards_kJ_per_mol": {"the rest": -28, "the ligand": -18}}, "ceilings_on_the_rate": {"method": "A rough ceiling, as no path was searched: the equilibrium constant, times the rate at which the two products would rejoin if every collision of hard spheres 5 Å across did so, and at most kT/h. A barrier to rejoining, a change of spin or the need to line up makes the real rate lower, perhaps by powers of ten. It's the forward rate alone, in the high-pressure limit, so a small molecule at a reactor's pressure can be far slower, and a surface far faster. The rates aren't checked against measurements, and an error of 10 kJ/mol changes one 8-fold at 300 °C. The methods share their entropies, whose error can be tenfold too, and isn't in the spread.", "200 °C": {"log10_of_the_rate_per_s": {"ωB97M-V": -7.5, "PBE0-D3(BJ)": -8.6, "r²SCAN-D4": -11.2, "ωB97M(2)": -13.5, "CCSD(T)": -13.1}, "spread_across_methods_in_powers_of_ten": 6.0, "in_ωB97M-V": {"set_by": "the products' parting", "ΔH_kJ_per_mol": 251, "log10_of_the_prefactor_of_exp(−ΔH/RT)_per_s": 20.2}}, "300 °C": {"log10_of_the_rate_per_s": {"ωB97M-V": -2.7, "PBE0-D3(BJ)": -3.6, "r²SCAN-D4": -5.7, "ωB97M(2)": -7.6, "CCSD(T)": -7.3}, "spread_across_methods_in_powers_of_ten": 4.9, "in_ωB97M-V": {"set_by": "the products' parting", "ΔH_kJ_per_mol": 250, "log10_of_the_prefactor_of_exp(−ΔH/RT)_per_s": 20.1}}, "400 °C": {"log10_of_the_rate_per_s": {"ωB97M-V": 0.7, "PBE0-D3(BJ)": -0.1, "r²SCAN-D4": -1.9, "ωB97M(2)": -3.5, "CCSD(T)": -3.2}, "spread_across_methods_in_powers_of_ten": 4.2, "in_ωB97M-V": {"set_by": "the products' parting", "ΔH_kJ_per_mol": 248, "log10_of_the_prefactor_of_exp(−ΔH/RT)_per_s": 20.0}}}, "species": [{"species": "VCl3(NiPr2)", "name": "trichloro(diisopropylamido)vanadium", "formula": "C6H14Cl3NV", "spin": "doublet", "⟨S²⟩_in_ωB97M-V": 0.808, "starts_relaxed": {"by the learned potential": 32, "by DFT, until clearly higher": 1}, "in_PBE0-D3(BJ)": {"bonds_to_the_centre": [{"ligand": "Cl", "count": 2, "distances_Å": {"V–Cl": 2.176}, "bond_order": 0.87, "relaxed_force_constant_N_per_m": 228, "ligand's_intrinsic_charge_e": -0.41}, {"ligand": "Cl", "count": 1, "distances_Å": {"V–Cl": 2.16}, "bond_order": 0.95, "relaxed_force_constant_N_per_m": 241, "ligand's_intrinsic_charge_e": -0.37}, {"ligand": "NiPr2", "count": 1, "distances_Å": {"V–N": 1.781}, "bond_order": 1.26, "relaxed_force_constant_N_per_m": 377, "ligand's_intrinsic_charge_e": 0.02}], "angles_degrees": {"Cl–V–Cl": [108, 117], "Cl–V–N": [106, 113]}, "centre's_charge_e": {"intrinsic": 1.18, "Bader": 1.87}, "centre's_intrinsic_spin_population": 1.21, "dipole_moment_D": 5.2, "highest_filled_level_eV": -7.23, "orbital_gap_eV": 3.8, "zero_point_energy_kJ_per_mol": 524.3, "entropy_at_298_K_J_per_mol_K": 528, "strongest_harmonic_infrared_bands_[cm⁻¹,km/mol]": [[469, 200], [1206, 44], [3058, 83], [3137, 58], [3146, 39]], "atoms_Å": "V 0.000 0.000 0.000; Cl -0.417 -2.121 -0.250; Cl -1.457 1.104 -1.149; Cl 1.977 0.682 -0.602; C -0.829 2.630 2.159; C -1.008 1.165 2.531; C -2.453 0.711 2.388; N -0.113 0.313 1.749; C 0.904 -0.458 2.473; C 1.903 0.455 3.166; C 0.268 -1.477 3.406; H -1.446 3.254 2.808; H -1.133 2.805 1.127; H 0.211 2.937 2.269; H -0.718 1.043 3.578; H -2.563 -0.340 2.657; H -2.798 0.841 1.361; H -3.095 1.305 3.041; H 1.458 -1.023 1.710; H 2.692 -0.144 3.623; H 2.360 1.138 2.451; H 1.427 1.038 3.957; H 1.044 -2.091 3.863; H -0.410 -2.130 2.857; H -0.287 -0.989 4.210"}}, {"species": "VCl3", "name": "vanadium trichloride", "formula": "Cl3V", "spin": "triplet", "⟨S²⟩_in_ωB97M-V": 2.016, "spins_tried": ["singlet", "triplet"], "electronic_energies_of_other_low_spins_over_this_one_kJ_per_mol": {"broken-symmetry singlet (a mixture of spins, with ⟨S²⟩ = 0.93 in ωB97M-V)": {"ωB97M-V": 37.4, "PBE0-D3(BJ)": 37.2, "r²SCAN-D4": 33.5, "ωB97M(2)": 37.1}}, "starts_relaxed": {"by the learned potential": 22, "by DFT, until clearly higher": 10}, "in_PBE0-D3(BJ)": {"bonds_to_the_centre": [{"ligand": "Cl", "count": 1, "distances_Å": {"V–Cl": 2.143}, "bond_order": 0.99, "relaxed_force_constant_N_per_m": 260, "ligand's_intrinsic_charge_e": -0.38}, {"ligand": "Cl", "count": 2, "distances_Å": {"V–Cl": 2.154}, "bond_order": 0.94, "relaxed_force_constant_N_per_m": 244, "ligand's_intrinsic_charge_e": -0.4}], "angles_degrees": {"Cl–V–Cl": [114, 123]}, "centre's_charge_e": {"intrinsic": 1.19, "Bader": 1.69}, "centre's_intrinsic_spin_population": 2.1, "dipole_moment_D": 0.61, "highest_filled_level_eV": -7.94, "orbital_gap_eV": 3.92, "zero_point_energy_kJ_per_mol": 9.8, "entropy_at_298_K_J_per_mol_K": 342, "strongest_harmonic_infrared_bands_[cm⁻¹,km/mol]": [[457, 253], [515, 155]], "atoms_Å": "V 0.000 0.000 0.000; Cl -0.416 1.037 -1.829; Cl -1.446 -0.212 1.583; Cl 1.902 -0.922 0.418"}}, {"species": "NiPr2", "name": "diisopropylaminyl radical", "formula": "C6H14N", "smiles": "CC(C)[N]C(C)C", "spin": "doublet", "⟨S²⟩_in_ωB97M-V": 0.754}], "notes_on_the_results": {"doubts": ["ωB97M-V's reaction energy is 51 kJ/mol below CCSD(T)'s 315 (both electronic), so the main value is unsure.", "The DFT code warned of VCl3 in CCSD(T) (reference not lowest), so that method's value is less sure."]}, "run_times": ["search over shapes, conformers and spins, with the learned potential OrbMol-v2, 3 runs (4 to 25 atoms): 16 to 173 s each on 4 vCPUs (AMD EPYC).", "PBE0-D3(BJ) relaxations and vibrations, in the DFT code (25 atoms): 622 s on 16 vCPUs (AMD EPYC).", "single points in four functionals, with PBE0's charges and bond orders, in the DFT code (25 atoms): 520 s on 16 vCPUs (AMD EPYC).", "PBE0-D3(BJ) relaxations and vibrations, in the DFT code (4 atoms): 1,504 s on 4 vCPUs (AMD EPYC).", "single points in four functionals, with PBE0's charges and bond orders, in the DFT code, 2 runs (4 atoms): 131 to 135 s each on 4 vCPUs (AMD EPYC).", "PBE0-D3(BJ) relaxations and vibrations, in the DFT code (21 atoms): 71 s on 8 vCPUs (AMD EPYC).", "single points in four functionals, with PBE0's charges and bond orders, in the DFT code (21 atoms): 65 s on 8 vCPUs (AMD EPYC).", "CCSD(T) in a triple-zeta basis, and MP2 in a quadruple-zeta one, in the DFT code (25 atoms): 270 s on one H200.", "CCSD(T) in a triple-zeta basis, and MP2 in a quadruple-zeta one, in the DFT code, 2 runs (4 atoms): 138 to 175 s each on 8 vCPUs (AMD EPYC).", "CCSD(T) in a triple-zeta basis, and MP2 in a quadruple-zeta one, in the DFT code, in which at least one calculation stopped for want of memory (21 atoms): 104 s on 16 vCPUs (AMD EPYC).", "CCSD(T) in a triple-zeta basis, and MP2 in a quadruple-zeta one, in the DFT code (21 atoms): 586 s on 32 vCPUs (AMD EPYC).", "PBE0-D3(BJ) single points of the two unrelaxed fragments, in the DFT code (4 atoms): 20 s on 8 vCPUs (AMD EPYC)."]}